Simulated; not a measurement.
{"formula": "GaAl3N4", "space_group": "Pm", "property": "point defect", "of": {"defect": "interstitial N"}, "method": {"name": "HSE06 supercell at one k-point, with the atoms held where r²SCAN left them after a search in PBEsol, and corrected for its size", "program": "VASP 6.6.1, with our DFT code for the band gap and the permittivities, and pydefect 0.10.1 for the correction", "known_error": "This sort of defect wasn't checked systematically, but donors' levels deeper than 0.1 eV were 0.3 eV from measured ones on average, and anion vacancies' 0.5 eV; it binds localised holes less deeply than our study in r²SCAN, by up to 2 eV in the widest gaps."}, "notes": ["Charges from +3 to −3 were calculated, in a supercell of 64 atoms whose images lie 9.7 Å apart. There, at one mean-value k-point, away from Γ, VASP relaxed 24 defect structures with PBEsol, and then, with r²SCAN, the best at each charge that the defect held. A relaxation stops, often at its first step in the second functional, once it is predicted to gain under 4 meV more in the first or 8 meV in the second, and that gain is counted. One that runs out of steps may have up to 50 meV left. The size correction (after Kumagai and Oba) uses a static permittivity of 8.1 to 9.4 by axis.", "Each charge's spin was chosen in PBEsol, at a k-point that splits degenerate levels, so a higher one may be the true one. Only its likeliest places were calculated, so a lower one may have been missed. Only the nearest neighbours are listed, so longer bonds may be left out.", "The remaining notes are on the crystal's structure and ground state.", "The gap in r²SCAN is typically 20 to 30% too narrow, by our tests."], "caution": "Some of these results are doubtful; see the notes after them.", "structure": {"cell": {"a": 5.038, "b": 3.125, "c": 5.411, "beta": 90.04}, "sites": [["Ga", "1a", 0, 0, 0], ["Al", "1a", 0.4985, 0, 0.3346], ["Al", "1b", 0.4988, 0.5, 0.8313], ["Al", "1b", 0.9992, 0.5, 0.4989], ["N", "1a", 0.3888, 0, 0.9999], ["N", "1a", 0.8761, 0, 0.3403], ["N", "1b", 0.3768, 0.5, 0.4991], ["N", "1b", 0.8741, 0.5, 0.8255]], "relaxed_in": "r²SCAN", "starting_structure": "a calculated one from the Materials Project"}, "values": {"host_band_gap_eV": 4.93, "stable_charges": null, "transition_levels": [{"charges": "+2/+1", "above_valence_band_eV": null, "below_conduction_band_eV": null}, {"charges": "+1/0", "above_valence_band_eV": null, "below_conduction_band_eV": null}, {"charges": "0/-1", "above_valence_band_eV": null, "below_conduction_band_eV": null}]}, "ground_state": {"method": "r²SCAN", "program": "our DFT code", "energy_above_hull_meV_per_atom": 4, "magnetic_order": "none"}, "notes_on_the_results": {"notes": ["VASP then ran HSE06 on seven of the defect's structures and on the perfect cell, with the atoms held. Those are the states that were stable in r²SCAN or might become so, and the hybrid hasn't tested any other charge. The valence-band top is the perfect cell's highest level, moved by r²SCAN's step from its k-point to the true top, and the gap of 4.9 eV is HSE06's by our DFT code.", "The study in r²SCAN has these doubts. A separate search, for the crystal's doping limits, found this defect lower, with a formation energy at the valence-band top of 3.57 eV at a charge of +1. So which charges are stable isn't settled, nor is any level or energy that this undercuts. The hybrid ran only on its structures, so a level beside a charge of +2, +1 and 0 isn't settled here either.", "As the Fermi level rises through the gap, the defect's charge seems to go from +2 to +1, then 0, then −1. (+2/+1) isn't settled, and came out 0.93 eV above the valence-band top and 4.00 eV below the conduction-band bottom. (+1/0) isn't settled, and came out 1.77 eV above the valence-band top and 3.16 eV below the conduction-band bottom. (0/−1) isn't settled, and came out 2.57 eV above the valence-band top and 2.36 eV below the conduction-band bottom.", "Counting from the valence-band top, the study from r²SCAN's energies, in the same gap, has (+2/+1) at 1.06 eV; (+1/0) unsettled at 1.65 eV; (0/−1) at 2.80 eV. That study's energy at a charge of 0 isn't plain r²SCAN's, whose self-interaction tends to spread a carrier. The trapped hole's energy is taken from its orbital, as calculated in the same structure without that carrier. Not all of that study's levels are settled.", "At a charge of −1, it has 1 N at 1.52 Å and 1 Ga at 1.82 Å, and one N atom has moved 0.7 Å away from it. At a charge of 0, with one unpaired electron and 81% of the atoms' spin on two N, it has 1 N at 1.39 Å. At a charge of +1, with two unpaired electrons and 83% of the atoms' spin on two N, it has 1 N at 1.27 Å. At a charge of +2, with one unpaired electron and 60% of the atoms' spin on one N, it has 1 N at 1.20 Å.", "At a charge of +3, HSE06 leaves a force of 1.6 eV/Å, net of any in the perfect cell, on an atom of a localised state that misses being stable by 0.37 eV, so that state might gain up to some tenths of an eV by relaxing. With self-interaction taken out, the study in r²SCAN traps a hole 2.80 eV from the valence-band top, at a charge of 0. Methods can differ by half an eV or more on such a carrier, even on one structure.", "HSE06 often makes so wide a gap too narrow, by a few tenths of an eV or, in the widest, by over 2 eV, so levels may lie further from one edge or both than is given, and one just inside the true gap may be missed.", "Another form of this crystal is 3 meV per atom lower, so this one may be unstable to a distortion that this supercell can't hold."]}, "run_times": {"this_property": ["Our DFT code, r²SCAN single point (8 atoms, 108 k-points): 5 s on 4 vCPUs (AMD EPYC 9R45).", "Our DFT code, HSE06 single point with band energies (8 atoms, 72 k-points, bands at 2 k-points): 32 s on 16 vCPUs (Intel Xeon).", "Our DFT code, r²SCAN single point with band energies (8 atoms, 216 k-points, bands at 4 k-points): 9 s on 4 vCPUs (Intel Xeon Platinum 8375C).", "Our DFT code, r²SCAN DFPT Γ-point phonons, permittivity and Born charges with their ground state (8 atoms, 108 k-points, further k-points of its own for the field's response): 11 s on 16 vCPUs (Intel Xeon).", "pydefect, finite-size charge corrections, 38 runs: 2 s each on 4 vCPUs, summing to 76 s.", "Its runs, timed or not, include those on the perfect crystal, and the semilocal search for the defect's structures."]}}